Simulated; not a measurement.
{"material": "Pb(111) on Ti₅Si₃(10−10) (Mn₅Si₃ structure)", "family": "metal films on silicides and a germanide", "design": {"metal": "Pb(111)", "substrate": "Ti5Si3(10-10)"}, "interface": "Pb(111) on Ti₅Si₃(10−10) (Mn₅Si₃ structure)", "metal_structure": "fcc", "model": "A clean film on a clean face, at 0 K. It is strained to a common cell with at least six of its atoms to a layer, and never to a smaller one or a multiple of that, even where the two lattices match, so it usually meets the face at many different sites. The work of adhesion is the work to part them, or twice the metal's surface energy if that is less. The contact angle follows from it by the Young–Dupré equation.", "method": "r²SCAN+rVV10 with PAW at 450 eV, in the DFT code. The learned potential PET-MAD searched for the face's reconstruction and the film's placing, and DFT relaxed the lowest that it found, with the ceramic's lower half held and the film's outer layers rigid. There is no dipole correction. Each material's crystal and surface energy, and an insulator's band edges, were calculated once beforehand, and aren't among this design's timed runs.", "check_against_measurements": {"summary": "No measurement of wetting was found for these crystals, so the values are unchecked. On insulating oxides and halides, the same method's changes were 0.73 J/m² off, against 0.84 for predicting none.", "properties": {}}, "work_of_adhesion_J_per_m2": 0.93, "work_to_part_J_per_m2": 1.47, "work_to_part_before_sides_relax_J_per_m2": 1.95, "work_to_part_by_PET_MAD_J_per_m2": 1.32, "given_back_as_sides_relax_J_per_m2": {"film": 0.39, "ceramic": 0.09}, "contact_angle_degrees": 0, "metal_surface_energy_J_per_m2": 0.47, "ceramic_surface_energy_mean_of_both_faces_J_per_m2": 2.5, "first_layer_above_highest_ceramic_atom_angstrom": 2.27, "first_layer_to_nearest_ceramic_atom": {"Pb–Si": {"least_angstrom": 2.82, "mean_angstrom": 2.97, "film_atoms": 11, "film_atoms_near_the_least": 9, "near_means_within_angstrom": 0.35}, "Pb–Ti": {"least_angstrom": 2.89, "mean_angstrom": 3.06, "film_atoms": 11, "film_atoms_near_the_least": 10, "near_means_within_angstrom": 0.35}}, "in_the_top_angstrom_of_a_cell_of_the_bare_face": "2 Si and 4 Ti", "area_angstrom2": 113.7, "film_principal_strains": [0.0044, -0.0315], "angle_as_laid_between_film_shortest_in_plane_bond_and_face_shortest_repeat_degrees": 22.6, "k_mesh": [3, 2, 1], "crystals": ["Ti₅Si₃ is indexed in P63/mcm, with a = 7.432 Å, c = 5.100 Å, as DFT relaxed it. It started from the Crystallography Open Database's entry 1541130, which PET-MAD relaxed first."], "structure_relaxed_by_PET_MAD": {"cell_angstrom": [[-7.432, 5.1, 0.0], [-7.432, -10.201, 0.0], [0.0, 0.0, 33.797]], "elements": ["Si", "Si", "Si", "Si", "Si", "Si", "Ti", "Ti", "Ti", "Ti", "Ti", "Ti", "Ti", "Ti", "Ti", "Ti", "Ti", "Ti", "Si", "Si", "Si", "Ti", "Ti", "Ti", "Ti", "Ti", "Ti", "Si", "Si", "Si", "Ti", "Ti", "Ti", "Ti", "Ti", "Ti", "Ti", "Ti", "Ti", "Ti", "Ti", "Ti", "Si", "Si", "Si", "Si", "Si", "Si", "Si", "Si", "Si", "Si", "Si", "Si", "Ti", "Ti", "Ti", "Ti", "Ti", "Ti", "Ti", "Ti", "Ti", "Ti", "Ti", "Ti", "Si", "Si", "Si", "Ti", "Ti", "Ti", "Ti", "Ti", "Ti", "Si", "Si", "Si", "Ti", "Ti", "Ti", "Ti", "Ti", "Ti", "Ti", "Ti", "Ti", "Ti", "Ti", "Ti", "Si", "Si", "Si", "Si", "Si", "Si", "Pb", "Pb", "Pb", "Pb", "Pb", "Pb", "Pb", "Pb", "Pb", "Pb", "Pb", "Pb", "Pb", "Pb", "Pb", "Pb", "Pb", "Pb", "Pb", "Pb", "Pb", "Pb", "Pb", "Pb", "Pb", "Pb", "Pb", "Pb", "Pb", "Pb", "Pb", "Pb", "Pb", "Pb", "Pb", "Pb", "Pb", "Pb", "Pb", "Pb", "Pb", "Pb", "Pb", "Pb"], "positions_angstrom": [[-13.401, -3.827, 5.5], [-5.969, 1.273, 5.5], [-5.969, -3.827, 5.5], [-8.896, -1.276, 5.5], [-8.896, -6.376, 5.5], [-1.464, -1.276, 5.5], [-11.148, -5.102, 5.896], [-3.716, -0.001, 5.896], [-11.148, -0.001, 5.896], [-11.15, -2.551, 5.88], [-3.718, 2.549, 5.88], [-3.718, -2.551, 5.88], [-6.492, -6.379, 6.388], [-6.492, 3.821, 6.388], [-6.492, -1.279, 6.388], [-8.374, -3.824, 6.388], [-8.374, -8.924, 6.388], [-8.374, 1.277, 6.388], [-11.969, -1.28, 8.013], [-11.969, -6.38, 8.013], [-4.537, -1.28, 8.013], [-13.01, -3.828, 8.05], [-5.578, 1.273, 8.05], [-5.578, -3.828, 8.05], [-9.289, -1.273, 8.05], [-9.289, -6.374, 8.05], [-1.857, -1.273, 8.05], [-10.329, -3.822, 8.013], [-2.897, 1.278, 8.013], [-2.897, -3.822, 8.013], [-8.357, -3.824, 9.636], [-8.357, -8.924, 9.636], [-8.357, 1.276, 9.636], [-6.508, -6.376, 9.636], [-6.508, 3.825, 9.636], [-6.508, -1.275, 9.636], [-11.148, -5.1, 10.157], [-3.716, -0.0, 10.157], [-3.716, -5.1, 10.157], [-11.148, -2.55, 10.16], [-3.716, 2.55, 10.16], [-3.716, -2.55, 10.16], [-8.889, -1.275, 10.553], [-8.889, -6.375, 10.553], [-1.457, -1.275, 10.553], [-13.406, -3.825, 10.553], [-5.974, 1.275, 10.553], [-5.974, -3.825, 10.553], [-9.696, -3.823, 11.93], [-2.266, 1.275, 11.935], [-9.695, 1.281, 11.931], [-5.168, -6.377, 11.93], [-12.597, -6.372, 11.936], [-5.165, -1.274, 11.93], [-7.426, -5.101, 12.33], [0.0, 0.001, 12.348], [-7.435, 0.004, 12.33], [-7.43, -2.549, 12.359], [-7.429, -7.654, 12.336], [-7.431, 2.556, 12.338], [-10.219, -1.279, 12.869], [-10.194, -6.38, 12.882], [-2.768, -1.267, 12.894], [-12.093, -3.833, 12.886], [-4.667, 1.279, 12.874], [-4.641, -3.823, 12.863], [-8.252, -1.221, 14.505], [-8.165, -6.377, 14.514], [-8.18, 3.817, 14.54], [-9.272, -3.806, 14.43], [-1.866, 1.269, 14.449], [-9.345, 1.275, 14.445], [-5.51, -6.378, 14.442], [-12.992, -6.375, 14.448], [-5.577, -1.298, 14.428], [-6.677, -8.916, 14.538], [-6.688, 1.273, 14.513], [-6.6, -3.88, 14.502], [-12.089, -3.808, 16.002], [-4.622, 1.278, 15.946], [-4.688, -3.818, 16.199], [-10.14, -1.278, 16.228], [-10.216, -6.367, 15.962], [-2.738, -1.28, 16.043], [-7.443, -5.078, 16.75], [0.008, 0.002, 16.819], [-7.397, -0.025, 16.751], [-7.417, -2.551, 16.572], [-7.469, -7.622, 16.803], [-7.364, 2.526, 16.799], [-5.172, -6.401, 16.927], [-12.544, -6.362, 16.923], [-5.114, -1.246, 16.879], [-9.724, -3.845, 16.888], [-2.3, 1.284, 16.924], [-9.664, 1.303, 16.934], [-12.566, -3.569, 18.948], [-15.826, -3.766, 19.63], [-17.113, -6.674, 18.986], [-11.119, -0.015, 19.137], [-17.356, -0.982, 18.854], [-19.693, -4.132, 18.871], [-20.721, -7.858, 19.159], [-14.228, -0.866, 19.677], [-13.876, -6.466, 19.615], [-22.851, -4.283, 19.654], [-16.416, 2.696, 19.21], [-11.66, -1.914, 22.512], [-15.063, -2.324, 22.599], [-16.454, -5.658, 22.487], [-17.843, -8.822, 22.482], [-17.112, 0.357, 21.963], [-18.449, -2.834, 22.536], [-19.806, -6.037, 21.875], [-13.748, 0.957, 22.578], [-20.417, 0.003, 22.509], [-21.811, -3.338, 22.6], [-23.176, -6.55, 22.552], [-10.273, -0.555, 25.437], [-13.651, -1.019, 25.437], [-15.003, -4.265, 25.437], [-16.354, -7.51, 25.437], [-15.678, 1.763, 25.437], [-17.03, -1.483, 25.437], [-18.381, -4.728, 25.437], [-19.732, -7.974, 25.437], [-19.056, 1.299, 25.437], [-20.408, -1.946, 25.437], [-21.759, -5.192, 25.437], [-13.426, -3.028, 28.297], [-16.804, -3.492, 28.297], [-18.156, -6.738, 28.297], [-12.075, 0.217, 28.297], [-18.831, -0.71, 28.297], [-20.182, -3.956, 28.297], [-21.534, -7.201, 28.297], [-15.453, -0.246, 28.297], [-14.778, -6.274, 28.297], [-23.56, -4.419, 28.297], [-17.48, 2.536, 28.297]]}, "structure_relaxed_by_DFT": {"cell_angstrom": [[-7.432, 5.1, 0.0], [-7.432, -10.201, 0.0], [0.0, 0.0, 33.797]], "elements": ["Si", "Si", "Si", "Si", "Si", "Si", "Ti", "Ti", "Ti", "Ti", "Ti", "Ti", "Ti", "Ti", "Ti", "Ti", "Ti", "Ti", "Si", "Si", "Si", "Ti", "Ti", "Ti", "Ti", "Ti", "Ti", "Si", "Si", "Si", "Ti", "Ti", "Ti", "Ti", "Ti", "Ti", "Ti", "Ti", "Ti", "Ti", "Ti", "Ti", "Si", "Si", "Si", "Si", "Si", "Si", "Si", "Si", "Si", "Si", "Si", "Si", "Ti", "Ti", "Ti", "Ti", "Ti", "Ti", "Ti", "Ti", "Ti", "Ti", "Ti", "Ti", "Si", "Si", "Si", "Ti", "Ti", "Ti", "Ti", "Ti", "Ti", "Si", "Si", "Si", "Ti", "Ti", "Ti", "Ti", "Ti", "Ti", "Ti", "Ti", "Ti", "Ti", "Ti", "Ti", "Si", "Si", "Si", "Si", "Si", "Si", "Pb", "Pb", "Pb", "Pb", "Pb", "Pb", "Pb", "Pb", "Pb", "Pb", "Pb", "Pb", "Pb", "Pb", "Pb", "Pb", "Pb", "Pb", "Pb", "Pb", "Pb", "Pb", "Pb", "Pb", "Pb", "Pb", "Pb", "Pb", "Pb", "Pb", "Pb", "Pb", "Pb", "Pb", "Pb", "Pb", "Pb", "Pb", "Pb", "Pb", "Pb", "Pb", "Pb", "Pb"], "positions_angstrom": [[-13.401, -3.827, 5.5], [-5.969, 1.273, 5.5], [-5.969, -3.827, 5.5], [-8.896, -1.276, 5.5], [-8.896, -6.376, 5.5], [-1.464, -1.276, 5.5], [-11.148, -5.102, 5.896], [-3.716, -0.001, 5.896], [-11.148, -0.001, 5.896], [-11.15, -2.551, 5.88], [-3.718, 2.549, 5.88], [-3.718, -2.551, 5.88], [-6.492, -6.379, 6.388], [-6.492, 3.821, 6.388], [-6.492, -1.279, 6.388], [-8.374, -3.824, 6.388], [-8.374, -8.924, 6.388], [-8.374, 1.277, 6.388], [-11.969, -1.28, 8.013], [-11.969, -6.38, 8.013], [-4.537, -1.28, 8.013], [-13.01, -3.828, 8.05], [-5.578, 1.273, 8.05], [-5.578, -3.828, 8.05], [-9.289, -1.273, 8.05], [-9.289, -6.374, 8.05], [-1.857, -1.273, 8.05], [-10.329, -3.822, 8.013], [-2.897, 1.278, 8.013], [-2.897, -3.822, 8.013], [-8.357, -3.824, 9.636], [-8.357, -8.924, 9.636], [-8.357, 1.276, 9.636], [-6.508, -6.376, 9.636], [-6.508, 3.825, 9.636], [-6.508, -1.275, 9.636], [-11.148, -5.1, 10.157], [-3.716, -0.0, 10.157], [-3.716, -5.1, 10.157], [-11.148, -2.55, 10.16], [-3.716, 2.55, 10.16], [-3.716, -2.55, 10.16], [-8.889, -1.275, 10.553], [-8.889, -6.375, 10.553], [-1.457, -1.275, 10.553], [-13.406, -3.825, 10.553], [-5.974, 1.275, 10.553], [-5.974, -3.825, 10.553], [-9.698, -3.826, 11.93], [-2.268, 1.273, 11.935], [-9.699, 1.279, 11.931], [-5.167, -6.382, 11.93], [-12.598, -6.376, 11.934], [-5.167, -1.275, 11.929], [-7.429, -5.104, 12.322], [-0.002, -0.002, 12.338], [-7.438, 0.0, 12.322], [-7.432, -2.552, 12.361], [-7.431, -7.656, 12.328], [-7.435, 2.552, 12.328], [-10.223, -1.281, 12.86], [-10.204, -6.379, 12.865], [-2.78, -1.264, 12.877], [-12.088, -3.839, 12.876], [-4.662, 1.277, 12.865], [-4.644, -3.822, 12.859], [-8.262, -1.214, 14.494], [-8.174, -6.384, 14.497], [-8.195, 3.809, 14.519], [-9.274, -3.809, 14.42], [-1.867, 1.269, 14.439], [-9.338, 1.28, 14.436], [-5.528, -6.387, 14.437], [-13.001, -6.376, 14.44], [-5.594, -1.296, 14.418], [-6.675, -8.916, 14.516], [-6.693, 1.279, 14.496], [-6.604, -3.895, 14.497], [-12.091, -3.822, 15.979], [-4.622, 1.251, 15.907], [-4.686, -3.834, 16.165], [-10.178, -1.279, 16.166], [-10.25, -6.365, 15.9], [-2.776, -1.298, 15.992], [-7.462, -5.097, 16.713], [0.002, -0.006, 16.759], [-7.402, -0.014, 16.709], [-7.437, -2.555, 16.548], [-7.474, -7.634, 16.754], [-7.395, 2.521, 16.755], [-5.187, -6.412, 16.919], [-12.553, -6.394, 16.915], [-5.136, -1.268, 16.872], [-9.735, -3.848, 16.872], [-2.318, 1.281, 16.91], [-9.679, 1.285, 16.919], [-12.588, -3.516, 18.922], [-15.857, -3.803, 19.53], [-17.148, -6.75, 18.924], [-11.155, -0.026, 19.088], [-17.461, -0.968, 18.77], [-19.697, -4.191, 18.804], [-20.754, -7.925, 19.101], [-14.342, -0.889, 19.609], [-13.908, -6.472, 19.549], [-22.844, -4.29, 19.592], [-16.426, 2.75, 19.14], [-11.7, -1.902, 22.457], [-15.139, -2.268, 22.512], [-16.535, -5.569, 22.426], [-17.9, -8.747, 22.519], [-17.128, 0.412, 21.726], [-18.506, -2.735, 22.518], [-19.895, -5.968, 21.72], [-13.816, 0.928, 22.57], [-20.483, 0.048, 22.452], [-21.852, -3.285, 22.523], [-23.204, -6.5, 22.555], [-10.221, -0.564, 25.293], [-13.599, -1.028, 25.293], [-14.95, -4.274, 25.293], [-16.301, -7.519, 25.293], [-15.626, 1.754, 25.293], [-16.977, -1.492, 25.293], [-18.328, -4.737, 25.293], [-19.68, -7.983, 25.293], [-19.004, 1.29, 25.293], [-20.355, -1.955, 25.293], [-21.706, -5.201, 25.293], [-13.374, -3.037, 28.153], [-16.752, -3.501, 28.153], [-18.103, -6.746, 28.153], [-12.022, 0.208, 28.153], [-18.779, -0.719, 28.153], [-20.13, -3.965, 28.153], [-21.481, -7.21, 28.153], [-15.401, -0.255, 28.153], [-14.725, -6.283, 28.153], [-23.508, -4.428, 28.153], [-17.427, 2.527, 28.153]]}, "work_of_adhesion_is_capped": "The calculated work to part is larger than the metal's own work of cohesion, so the work of adhesion is the latter. The work to part is the interface's, and a margin of under about 0.1 J/m² doesn't settle which would break first.", "run_times": ["search of a film's placings with PET-MAD (140 atoms): 107 s on 16 vCPUs (AMD EPYC).", "r²SCAN+rVV10 relaxation of a slab, 5 runs (44 to 140 atoms): 66 to 503 s each on 16 vCPUs (AMD EPYC, Intel Xeon)."]}